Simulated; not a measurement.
{"formula": "VCrB4", "space_group": "I-4m2", "property": "relaxed structure and formation energy", "method": {"name": "r²SCAN", "program": "dft", "known_error": "On magnetic metals in our tests, it missed measured formation enthalpies by 0.08 eV per atom and volumes by 2% on average. Its competing phases and elements may have used any of our builds. Put on one zero, their energies agreed within 0.13 meV per atom in nine of ten, but about one magnetic run in fifty ended in another state."}, "notes": ["A learned potential took the relaxation's first steps, and DFT finished it. No distortion of lower symmetry was looked for, except any that an order of spins or orbitals brings, so the crystal may be unstable against one.", "The hull is built from a list of measured and predicted phases of these elements, in the same method. Most of those were relaxed by a learned potential and then loosely by DFT, which in a few left the potential's cell as it was.", "In our tests the cohesive energies of 22 transition metals missed by 0.4 eV per atom on average, and a compound carries its elements' errors in proportion.", "The states at the Fermi level are averaged over about 0.1 eV.", "A label such as B1 counts that element's sites, in the structure's order.", "The formation energy is relative to bcc V, antiferromagnetic bcc Cr and α-rhombohedral B.", "r²SCAN puts the magnetic metals Cr, Fe and Co too low in energy beside many of their compounds, so one that has been made can seem unstable, most of all where that element is among its competing phases. In our tests, the formation energies of CoSb, Co₂P, Zr₂Co, HfCo₂, FeGe, FeSi and Cr₃Si lay about 0.1 to 0.2 eV per atom above measured ones, but those of Pt's alloys with Cr or Fe (CrPt₃, FePt, FePt₃ and Fe₃Pt) lay about as far below.", "r²SCAN can give a metal moments that are too large, or that the real one lacks, and can choose the wrong order."], "caution": "Some of these results are doubtful; see the notes after them.", "values": {"formation_energy_eV_per_atom": -0.547, "energy_above_hull_meV_per_atom": 16, "cohesive_energy_eV_per_atom": 6.03, "band_gap_eV": 0.0, "states_at_fermi_level_per_eV_per_atom": 0.32, "unenhanced_sommerfeld_coefficient_mJ_per_K2_per_mol_of_atoms": 0.74, "density_g_per_cm3": 5.21, "volume_Å3_per_atom": 7.77, "magnetic_order": "antiferromagnetic", "kind_of_order_is_decided_in_this_method": false, "net_moment_μB_per_formula_unit": 0.0, "dimensions_of_bonding": 3, "is_polar": false, "nearest_neighbours_Å": {"B–B": 1.71, "Cr–B": 2.28, "V–B": 2.29}, "neighbours": {"V": "12 B at 2.29 Å, 4 Cr at 2.99 Å and 4 V at 3.01 Å", "Cr": "12 B (4 at 2.28 and 8 at 2.29 Å), 4 V at 2.99 Å and 4 Cr at 3.01 Å", "B1": "3 B (1 at 1.72 and 2 at 1.73 Å), 2 Cr at 2.28 Å and 4 V at 2.29 Å", "B2": "3 B (1 at 1.71 and 2 at 1.73 Å), 2 V at 2.29 Å and 4 Cr at 2.29 Å"}, "lowest_mixture_of_other_formulas": [{"formula": "CrB2", "space_group": "P6/mmm", "share_of_atoms": 0.5, "formation_energy_eV_per_atom": -0.351, "structure_is_from": "the Materials Project"}, {"formula": "VB2", "space_group": "P6/mmm", "share_of_atoms": 0.5, "formation_energy_eV_per_atom": -0.774, "structure_is_from": "the Materials Project"}], "energy_above_that_mixture_meV_per_atom": 16}, "structure": {"cell": {"a": 3.005, "c": 10.32}, "sites": [["V", "2a", 0, 0, 0], ["Cr", "2c", 0, 0.5, 0.25], ["B", "4e", 0, 0, 0.4165], ["B", "4f", 0, 0.5, 0.6674]], "relaxed_in": "r²SCAN", "before_relaxation": {"source": "a calculated one from the Alexandria database", "space_group": "I-4m2", "cell": {"a": 3.003, "c": 10.336}, "sites": [["V", "2a", 0, 0, 0], ["Cr", "2c", 0, 0.5, 0.25], ["B", "4e", 0, 0, 0.4158], ["B", "4f", 0, 0.5, 0.6675]]}}, "notes_on_the_results": {"notes": ["Another structure of this formula, one from the Materials Project in space group P6/mmm, lies 16 meV per atom below the crystal. That structure has a formation energy of −0.562 eV per atom and 7.9 Å³ per atom, and is listed with 6 atoms in its primitive cell. On its own mesh of k-points, that structure's gap is zero in r²SCAN.", "The magnetic order is undecided, since the lowest states are too close to rank with confidence.", "In its magnetic order, a distortion shifts atoms by up to 0.01 Å, which is averaged out in the structure that is given."]}, "run_times": {"relaxation_and_ground_state": ["The learned potential PET-OMat, first guess at the structure, which DFT may not use (6 atoms): 8 s on 4 vCPUs (Intel Xeon).", "r²SCAN single point, 14 runs: from 8 s (6 atoms, 243 k-points, spin-polarised) to 38 s (12 atoms, 400 k-points, spin-polarised, light settings) on 4 vCPUs (Intel Xeon), summing to 4.6 min.", "r²SCAN single point, 10 runs (spin-polarised): from 9 s (24 atoms, 288 k-points, light settings) to 23 s (12 atoms, 1,152 k-points) on 16 vCPUs, summing to 2.7 min.", "r²SCAN relaxation (6 atoms, 800 k-points, spin-polarised, 6 steps): 28 s on 4 vCPUs (Intel Xeon).", "r²SCAN relaxation, 4 runs (spin-polarised): from 8 s (12 atoms, 420 k-points, 6 steps) to 26 s (12 atoms, 392 k-points, 8 steps) on 16 vCPUs, summing to 73 s.", "r²SCAN single point with band energies (24 atoms, 576 k-points, bands at 147 k-points, spin-polarised): 30 s on 16 vCPUs (AMD EPYC).", "Together these used 91 vCPU-minutes."]}}